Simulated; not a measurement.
{"formula": "MgPd6Cu2", "space_group": "P4_2/mnm", "property": "Bader charges", "method": {"name": "r²SCAN, with Bader's analysis of the density", "program": "our DFT code", "known_error": "In our tests on over 100 crystals, our DFT code's and VASP's mean charges of an element differed by 0.01 e in the median, and by about 0.3 e at most, in perchlorates, where our DFT code's match a calculation with all the electrons."}, "notes": ["Sites are numbered by element in the order of the structure's list, and are given only where an element's atoms differ by 0.05 e or more.", "A Bader charge is not an oxidation state: in a salt it's usually smaller, and in an alloy it also counts how the atoms share the space.", "Our own script averages the atoms' charges, and gives any maximum of the density on a bond between two like atoms of a non-metal or metalloid to those atoms.", "Electrons between the atoms, as in an electride, count as an atom's unless the density has a maximum there."], "values": {"mean_charges_e": {"Mg": 1.61, "Pd": -0.32, "Cu": 0.16}, "charges_of_unlike_sites_e": {"Pd1": -0.42, "Pd2": -0.27}, "mean_basin_volumes_Å3": {"Mg": 5.1, "Pd": 16.6, "Cu": 12.0}}, "structure": {"cell": {"a": 8.09, "c": 3.924}, "sites": [["Mg", "2a", 0, 0, 0], ["Pd", "4f", 0.3454, 0.3454, 0], ["Pd", "8i", 0.0091, 0.328, 0], ["Cu", "4g", 0.3198, 0.6802, 0]], "relaxed_in": "r²SCAN", "starting_structure": "a calculated one from the Alexandria database"}, "ground_state": {"method": "r²SCAN", "program": "our DFT code", "energy_above_hull_meV_per_atom": 25, "magnetic_order": "none"}, "run_times": {"this_property": ["Our DFT code, r²SCAN single point with Bader charges (18 atoms, 350 k-points): 77 s on 4 vCPUs (Intel Xeon)."]}}